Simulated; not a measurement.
{"formula": "BaMgAgAl", "space_group": "R3m", "property": "relaxed structure and formation energy", "method": {"name": "r²SCAN", "program": "dft", "known_error": "On alloys and other crystals with few anions or none in our tests, it missed measured formation enthalpies by 0.05 eV per atom and volumes by 1.5% on average. Its competing phases and elements may have used any of our builds. Put on one zero, their energies agreed within 0.13 meV per atom in nine of ten, but about one magnetic run in fifty ended in another state."}, "notes": ["A learned potential took the relaxation's first steps, and DFT finished it. No distortion of lower symmetry was looked for, except any that an order of spins or orbitals brings, so the crystal may be unstable against one.", "The hull is built from a list of measured and predicted phases of these elements, in the same method. Most of those were relaxed by a learned potential and then loosely by DFT, which in a few left the potential's cell as it was.", "In our tests the cohesive energies of 22 transition metals missed by 0.4 eV per atom on average, and a compound carries its elements' errors in proportion.", "The states at the Fermi level are averaged over about 0.1 eV.", "The formation energy is relative to bcc Ba, hcp Mg, fcc Ag and fcc Al.", "Our list of phases has no other structure of this formula, so none was compared."], "structure": {"cell": {"a": 4.764, "c": 18.041}, "sites": [["Ba", "3a", 0, 0, 0], ["Mg", "3a", 0, 0, 0.4944], ["Ag", "3a", 0, 0, 0.8161], ["Al", "3a", 0, 0, 0.1958]], "relaxed_in": "r²SCAN", "before_relaxation": {"source": "a calculated one from the Alexandria database", "space_group": "R3m", "cell": {"a": 4.787, "c": 18.018}, "sites": [["Ba", "3a", 0, 0, 0], ["Mg", "3a", 0, 0, 0.494], ["Ag", "3a", 0, 0, 0.8135], ["Al", "3a", 0, 0, 0.197]]}}, "values": {"formation_energy_eV_per_atom": -0.182, "energy_above_hull_meV_per_atom": 71, "cohesive_energy_eV_per_atom": 2.73, "band_gap_eV": 0.0, "states_at_fermi_level_per_eV_per_atom": 0.59, "unenhanced_sommerfeld_coefficient_mJ_per_K2_per_mol_of_atoms": 1.38, "density_g_per_cm3": 4.16, "volume_Å3_per_atom": 29.56, "magnetic_order": "none", "dimensions_of_bonding": 3, "is_polar": true, "nearest_neighbours_Å": {"Mg–Ag": 2.76, "Mg–Al": 2.82, "Ba–Ag": 3.32}, "neighbours": {"Ba": "4 Ag (1 at 3.32 and 3 at 3.85 Å), 4 Al (1 at 3.53 and 3 at 3.70 Å) and 6 Mg (3 at 4.00 and 3 at 4.15 Å)", "Mg": "3 Ag at 2.76 Å, 3 Al at 2.82 Å and 6 Ba (3 at 4.00 and 3 at 4.15 Å)", "Ag": "3 Mg at 2.76 Å, 3 Al at 2.88 Å and 4 Ba (1 at 3.32 and 3 at 3.85 Å)", "Al": "3 Mg at 2.82 Å, 3 Ag at 2.88 Å and 4 Ba (1 at 3.53 and 3 at 3.70 Å)"}, "lowest_mixture_of_other_formulas": [{"formula": "Ba7Al10", "space_group": "R-3m", "share_of_atoms": 0.425, "formation_energy_eV_per_atom": -0.299, "structure_is_from": "the Materials Project"}, {"formula": "BaMg4Ag2", "space_group": "P4_2/mnm", "share_of_atoms": 0.263, "formation_energy_eV_per_atom": -0.191, "structure_is_from": "Alexandria"}, {"formula": "MgAg", "space_group": "Pm-3m", "share_of_atoms": 0.2, "formation_energy_eV_per_atom": -0.211, "structure_is_from": "the Materials Project"}, {"formula": "BaAg2", "space_group": "P6/mmm", "share_of_atoms": 0.113, "formation_energy_eV_per_atom": -0.291, "structure_is_from": "the Materials Project"}], "energy_above_that_mixture_meV_per_atom": 71}, "notes_on_the_results": {"notes": ["The BaAg₂ in the mixture lies 7 meV per atom below a measured form, which is in space group Imma (COD 2009180).", "No moments survive from a start with parallel spins. The first, coarse run had moments, which died in the relaxation."]}, "run_times": {"relaxation_and_ground_state": ["The learned potential PET-MAD, first guess at the structure, which DFT may not use (4 atoms): 13 s on 4 vCPUs (AMD EPYC).", "r²SCAN single point, 3 runs (4 atoms): from 9 s (320 k-points, light settings) to 15 s (320 k-points, spin-polarised, light settings) on 4 vCPUs (AMD EPYC), summing to 34 s.", "r²SCAN relaxation, 2 runs (4 atoms, 320 k-points, spin-polarised, 7 steps): 54 to 61 s each on 4 vCPUs (AMD EPYC).", "r²SCAN relaxation (4 atoms, 1,936 k-points, 5 steps): 18 s on 16 vCPUs (AMD EPYC).", "r²SCAN single point with band energies (4 atoms, 448 k-points, bands at 196 k-points): 24 s on 4 vCPUs (AMD EPYC).", "Together these used 17 vCPU-minutes."]}}